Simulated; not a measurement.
{"formula": "TmNiSb", "space_group": "F-43m", "property": "effective masses", "method": {"name": "r²SCAN without spin–orbit coupling or phonons, as the bare bands' conductivity masses, averaged over each edge's carriers at 300 K", "program": "Our DFT code and BoltzTraP2 26.3.1", "known_error": "We have no test on the edges of a gap that may lie between d levels, whose masses depend strongly on the functional."}, "notes": ["The distance to the next band is the least at one k-point, among the states within 0.1 eV of the edge.", "Real 4f levels, which are left out, can lie within the gap, and then take the place of a band edge.", "Spin–orbit coupling splits a degenerate valence top, and in our tests on nine cubic crystals made the holes' density-of-states mass 1.8 times lighter.", "The remaining notes are on the crystal's structure and ground state.", "Tm is calculated as trivalent, with its 4f electrons held in the core, so their moment and levels are left out. Its PAW file is pslibrary's, regenerated with an added f projector that was set by agreement with VASP.", "The ground state's values with spin–orbit coupling are our DFT code's without it, plus the changes that VASP finds in r²SCAN, since our DFT code can't add it with our PAW files that hold 4f electrons in the core."], "caution": "The crystal's structure or ground state is in some doubt; see the notes after the results.", "values": {"electron_mass_mₑ": 0.64, "electron_density_of_states_mass_mₑ": 2.7, "effective_density_of_conduction_states_at_300_K_per_cm3": 1.1e+20, "conduction_bottom_at": "X", "distance_to_the_next_conduction_band_eV": 1.97, "hole_mass_mₑ": 0.31, "hole_density_of_states_mass_mₑ": 0.95, "effective_density_of_valence_states_at_300_K_per_cm3": 2.3e+19, "valence_top_at": "Γ", "distance_to_the_next_valence_band_eV": 0.0}, "structure": {"cell": {"a": 6.247}, "sites": [["Tm", "4a", 0, 0, 0], ["Ni", "4c", 0.25, 0.25, 0.25], ["Sb", "4b", 0.5, 0.5, 0.5]], "relaxed_in": "r²SCAN", "starting_structure": "a measured one from the Crystallography Open Database"}, "ground_state": {"method": "r²SCAN", "program": "our DFT code", "energy_above_hull_meV_per_atom": 0, "magnetic_order_without_4f_moments": "none"}, "notes_on_the_results": {"notes": ["Three bands meet at the valence top.", "The remaining notes are on the crystal's structure and ground state.", "Without spin–orbit coupling, a narrow gap in r²SCAN of a compound of Sb, Te, Hg or Tl can be too wide as well as too narrow."]}, "run_times": {"this_property": ["Our DFT code, r²SCAN single point with band energies, 7 runs (3 atoms, 7×7×7 k-mesh): from 6 s (bands at 2 k-points) to 14 s (bands at 320 k-points) on 4 vCPUs (AMD EPYC), summing to 69 s.", "BoltzTraP2, band interpolation and Boltzmann transport (3 atoms, 4 bands, 617 irreducible k-points): 40 s on 4 vCPUs (Intel Xeon).", "Together these used 7.3 vCPU-minutes."]}}